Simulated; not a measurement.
{"material": "Ba on GaP(110)", "family": "semiconductors under one contact", "design": {"semiconductor": "GaP", "face": "(110)", "contact": "Ba"}, "name": "Ba on GaP(110)", "semiconductor": "GaP", "semiconductor_face": "(110)", "contact": "Ba", "contact_structure": "bcc", "contact_space_group": "Im-3m", "spin": "none, so any magnetic order is left out", "terminating_element": null, "segregated_element": null, "method": "Periodic cells of alternating semiconductor and contact, each with two interfaces and its own orientation of the contact, which takes the strain. The learned potential PET-MAD chose each cell's endings and arrangement. Our DFT code then relaxed all but the semiconductor's middle in r²SCAN (PAW, 480 eV). A barrier joins r²SCAN's Fermi level to the bulk's HSE06 band edges through the electrostatic potential in that middle, with spin–orbit coupling in the valence edge. It and the interface energy are means of the cell's two interfaces. The interface energy is against the bulk semiconductor and the strained contact, whose strain energy is the learned potential's, at the chemical potentials given, which are in the middle of any range that is left free, and against the pure element for any added atoms. That with no reservoir has each cell at the potentials that favour it least, of those that the two crystals allow. A relaxation has settled once its forces are under 0.12 eV/Å and the next step promises under 0.03 eV, or once they are under 0.35 eV/Å and two steps have gained under 0.03 eV.", "check_against_measurements": {"summary": "The calculated electron barriers were compared with 84 published values, for cleanly laid metals and a few silicides on 16 semiconductors, and their difference between two semiconductors under one contact was 0.42 eV off (root mean square), or 0.38 eV without two partly finished cases. Diamond, SiC, GaN and ZnO were then set aside, as their barriers had been 0.6 to 1.2 eV off in separate checks of changing the contact, and on the other eleven it was 0.30 eV off, against 0.58 eV for predicting none, with barriers that were 0.16 eV too low on average, and nearly 0.4 eV on ZnS, ZnTe and CdTe. The difference between two contacts on one III–V crystal was worse than predicting none, and so was that between two nitrides or other such compounds on Si or Ge. On Ge, counting a later comparison, six of the seven contacts that were calculated under 0.35 eV measure 0.49 to 0.60. The ordered alloys, InAs, GaSb, AlSb, AlP, BP, BAs, BeTe, CdSe, the polar faces of CdS, compound contacts on any of these but Si and Ge, hole barriers, interface energies and the effect of changing the face are unchecked.", "properties": {"electron barrier": {"bar": "missed, with an error in a change of 0.42 eV, against a bar of 0.40 and 1.50 for predicting no change, once two partly finished cases are counted", "least_change_taken_as_resolved": "0.45 eV"}}, "failed": {"a barrier's change between two contacts on one III–V crystal": "an error in a change of 0.22 eV, against a bar of 0.40 and 0.17 for predicting no change", "a barrier's change between two nitrides or other such compounds on Si or Ge": "an error in a change of 0.36 eV, against a bar of 0.40 and 0.26 for predicting no change"}}, "notes": ["every interface is clean and at 0 K; the search lets the outer 3 to 4 Å of each crystal mix, which for a reactive metal can take up most or all of the contact, as that may be only 11 Å thick", "the search is short and can miss the lowest arrangement, and the barriers have no image lowering or band bending", "the k-mesh is shifted to leave out the zone's centre, so states at a band's very edge aren't sampled; a negative barrier means that the Fermi level lies in the band, and its size is rough", "VASP supplied the band edges' small steps from the k-mesh to the true extrema, and the spin–orbit shift"], "caution": "Some of these results are doubtful; see the notes after them.", "electron_barrier_eV": 1.06, "hole_barrier_eV": 1.17, "hse06_band_gap_eV": 2.23, "interface_energy_J_per_m2": -1.88, "interface_energy_with_no_reservoir_J_per_m2": -1.48, "values_are": "means over the cells", "cells_without_a_result": 0, "barrier_standard_error_eV": 0.14, "barrier_standard_error_is": "from the 0.14 eV by which such a contact's cells usually scatter", "chemical_potentials_against_the_elements_eV": {"Ga": -0.53, "P": -0.53, "Ba": 0.0}, "cells": [{"contact_face": "(110)", "contact_strains_percent": [-6.8, -6.8], "area_angstrom2": 63.0, "formula": "Ba20Ga35P41", "electron_barrier_eV": 1.06, "hole_barrier_eV": 1.17, "interface_energy_J_per_m2": -1.88, "rough_electron_barriers_at_the_semiconductors_upper_and_lower_faces_from_the_field_in_its_middle_eV": [1.12, 1.0], "k_mesh": [4, 4, 1], "largest_force_eV_per_angstrom": 0.074, "relaxation_settled": true, "thickest_mixed_layer_angstrom": 4.3, "contact_atoms": 20, "contact_atoms_over_3.6_angstrom_from_the_semiconductors": 4, "structure_from_the_learned_potential": {"lattice_angstrom": [[3.854, 5.45, 0.0], [-7.707, 5.45, 0.0], [0.073, 2.829, 40.849]], "species": ["P", "P", "P", "P", "Ba", "Ba", "Ba", "Ba", "Ga", "P", "P", "P", "Ga", "Ga", "Ga", "Ga", "Ga", "Ga", "P", "P", "P", "Ga", "P", "Ga", "P", "Ga", "P", "Ga", "P", "Ga", "P", "Ga", "P", "Ga", "P", "Ga", "P", "Ga", "P", "Ga", "P", "Ga", "P", "Ga", "P", "Ga", "P", "Ga", "P", "Ga", "P", "Ga", "P", "Ga", "P", "Ga", "P", "Ga", "P", "Ga", "P", "Ga", "P", "P", "P", "P", "Ga", "Ga", "Ga", "Ga", "Ga", "Ga", "P", "P", "Ba", "Ga", "P", "P", "Ba", "Ba", "Ba", "P", "P", "P", "Ba", "Ba", "Ba", "Ba", "Ba", "Ba", "Ba", "Ba", "Ba", "Ba", "Ba", "Ba"], "cartesian_positions_angstrom": [[-2.152, 8.949, -14.656], [1.68, 6.162, -14.677], [-5.977, 7.706, -14.533], [-2.022, 4.914, -14.246], [-7.441, 5.671, -12.87], [-3.619, 7.018, -12.613], [-3.549, 2.737, -12.712], [0.454, 4.226, -12.522], [-2.008, 9.259, -10.682], [2.023, 6.825, -9.941], [-5.805, 7.029, -9.85], [-1.966, 6.861, -9.751], [-4.051, 5.386, -9.649], [-3.716, 10.87, -9.535], [0.059, 5.847, -9.212], [-1.927, 2.706, -7.835], [-5.746, 8.172, -7.797], [-1.935, 8.185, -7.666], [0.004, 4.09, -7.726], [-3.846, 4.098, -7.688], [-3.843, 9.56, -7.622], [-3.857, 5.455, -5.754], [-1.922, 6.797, -5.777], [-7.7, 5.482, -5.731], [-5.776, 6.839, -5.821], [0.007, 5.453, -5.753], [-1.924, 1.385, -5.84], [-1.927, 8.175, -3.854], [-3.854, 4.088, -3.854], [-5.781, 8.175, -3.854], [-3.854, 9.538, -3.854], [-1.927, 2.725, -3.854], [0.0, 4.088, -3.854], [-3.854, 5.45, -1.927], [-1.927, 6.812, -1.927], [-7.708, 5.45, -1.927], [-5.781, 6.812, -1.927], [0.0, 5.45, -1.927], [-1.927, 1.362, -1.927], [-1.927, 8.175, 0.0], [-3.854, 4.088, 0.0], [-5.781, 8.175, 0.0], [-3.854, 9.538, 0.0], [-1.927, 2.725, 0.0], [0.0, 4.088, 0.0], [-3.854, 5.45, 1.927], [-1.927, 6.812, 1.927], [-7.708, 5.45, 1.927], [-5.781, 6.812, 1.927], [0.0, 5.45, 1.927], [-1.927, 1.362, 1.927], [-1.927, 8.175, 3.854], [-3.854, 4.088, 3.854], [-5.781, 8.175, 3.854], [-3.854, 9.538, 3.854], [-1.927, 2.725, 3.854], [0.0, 4.088, 3.854], [-3.856, 5.482, 5.776], [-1.904, 6.814, 5.788], [-7.707, 5.425, 5.796], [-5.805, 6.808, 5.795], [-0.012, 5.418, 5.77], [-1.933, 1.347, 5.743], [-3.865, 9.441, 7.719], [-3.855, 4.189, 7.755], [0.004, 4.134, 7.787], [-1.876, 8.175, 7.708], [-5.834, 8.116, 7.754], [-2.128, 2.597, 7.695], [0.752, 6.12, 9.152], [-3.796, 5.566, 9.741], [-3.58, 10.487, 9.774], [-5.866, 6.837, 9.777], [-1.653, 6.859, 9.743], [-0.825, 3.168, 10.688], [-1.862, 8.932, 10.94], [2.112, 5.408, 10.995], [-3.792, 4.416, 11.904], [-4.627, 7.939, 12.474], [-0.286, 6.384, 12.756], [-7.235, 5.637, 13.191], [0.285, 3.365, 14.303], [1.75, 4.943, 14.88], [-2.381, 7.552, 14.837], [-0.764, 1.567, 16.734], [-0.694, 5.742, 16.805], [-3.992, 4.377, 15.16], [-4.57, 8.322, 16.799], [-2.604, 2.988, 20.217], [-2.555, 7.024, 20.768], [-6.326, 5.611, 20.153], [1.304, 4.302, 20.663], [-4.545, 4.211, 24.487], [-4.366, 8.418, 24.696], [-0.616, 1.548, 24.374], [-0.647, 5.731, 24.64]]}, "structure_relaxed_in_r2scan": {"lattice_angstrom": [[3.854, 5.45, 0.0], [-7.707, 5.45, 0.0], [0.11, 2.915, 41.041]], "species": ["P", "P", "P", "P", "Ba", "Ba", "Ba", "Ba", "Ga", "P", "P", "P", "Ga", "Ga", "Ga", "Ga", "Ga", "Ga", "P", "P", "P", "Ga", "P", "Ga", "P", "Ga", "P", "Ga", "P", "Ga", "P", "Ga", "P", "Ga", "P", "Ga", "P", "Ga", "P", "Ga", "P", "Ga", "P", "Ga", "P", "Ga", "P", "Ga", "P", "Ga", "P", "Ga", "P", "Ga", "P", "Ga", "P", "Ga", "P", "Ga", "P", "Ga", "P", "P", "P", "P", "Ga", "Ga", "Ga", "Ga", "Ga", "Ga", "P", "P", "Ba", "Ga", "P", "P", "Ba", "Ba", "Ba", "P", "P", "P", "Ba", "Ba", "Ba", "Ba", "Ba", "Ba", "Ba", "Ba", "Ba", "Ba", "Ba", "Ba"], "cartesian_positions_angstrom": [[-2.162, 8.863, -14.827], [1.674, 6.106, -14.721], [-5.968, 7.67, -14.564], [-1.994, 4.874, -14.219], [-7.421, 5.574, -12.966], [-3.577, 7.028, -12.653], [-3.571, 2.675, -12.756], [0.489, 4.166, -12.515], [-2.008, 9.242, -10.816], [2.029, 6.809, -9.934], [-5.803, 7.06, -9.849], [-1.977, 6.889, -9.716], [-4.067, 5.391, -9.685], [-3.692, 10.871, -9.575], [0.046, 5.862, -9.223], [-1.945, 2.708, -7.843], [-5.75, 8.185, -7.801], [-1.946, 8.185, -7.66], [-0.008, 4.087, -7.731], [-3.862, 4.105, -7.697], [-3.846, 9.57, -7.631], [-3.862, 5.448, -5.769], [-1.93, 6.8, -5.765], [-7.701, 5.481, -5.745], [-5.776, 6.844, -5.815], [-0.001, 5.455, -5.764], [-1.928, 1.387, -5.835], [-1.927, 8.175, -3.854], [-3.854, 4.088, -3.854], [-5.781, 8.175, -3.854], [-3.854, 9.538, -3.854], [-1.927, 2.725, -3.854], [0.0, 4.088, -3.854], [-3.854, 5.45, -1.927], [-1.927, 6.812, -1.927], [-7.708, 5.45, -1.927], [-5.781, 6.812, -1.927], [0.0, 5.45, -1.927], [-1.927, 1.362, -1.927], [-1.927, 8.175, 0.0], [-3.854, 4.088, 0.0], [-5.781, 8.175, 0.0], [-3.854, 9.538, 0.0], [-1.927, 2.725, 0.0], [0.0, 4.088, 0.0], [-3.854, 5.45, 1.927], [-1.927, 6.812, 1.927], [-7.708, 5.45, 1.927], [-5.781, 6.812, 1.927], [0.0, 5.45, 1.927], [-1.927, 1.362, 1.927], [-1.927, 8.175, 3.854], [-3.854, 4.088, 3.854], [-5.781, 8.175, 3.854], [-3.854, 9.538, 3.854], [-1.927, 2.725, 3.854], [0.0, 4.088, 3.854], [-3.853, 5.492, 5.776], [-1.905, 6.828, 5.777], [-7.703, 5.434, 5.798], [-5.8, 6.824, 5.792], [-0.013, 5.429, 5.767], [-1.929, 1.346, 5.728], [-3.871, 9.475, 7.706], [-3.85, 4.214, 7.749], [-0.001, 4.149, 7.778], [-1.88, 8.212, 7.701], [-5.83, 8.143, 7.759], [-2.111, 2.626, 7.684], [0.712, 6.161, 9.159], [-3.767, 5.59, 9.737], [-3.544, 10.448, 9.806], [-5.852, 6.844, 9.751], [-1.659, 6.943, 9.703], [-0.779, 3.126, 10.663], [-1.907, 8.896, 11.174], [2.078, 5.436, 10.968], [-3.741, 4.498, 11.872], [-4.583, 7.871, 12.479], [-0.445, 6.285, 12.735], [-7.287, 5.63, 13.14], [0.346, 3.29, 14.294], [1.692, 4.95, 14.868], [-2.391, 7.394, 14.959], [-0.775, 1.518, 16.685], [-0.678, 5.675, 16.858], [-4.044, 4.3, 15.15], [-4.611, 8.316, 16.789], [-2.579, 2.914, 20.282], [-2.564, 6.937, 20.78], [-6.344, 5.514, 20.106], [1.308, 4.212, 20.8], [-4.498, 4.2, 24.599], [-4.267, 8.478, 24.912], [-0.614, 1.565, 24.49], [-0.631, 5.78, 24.836]]}}], "notes_on_the_results": {"notes": ["in cell 1 the two interfaces together are rich in the semiconductor's anions, as the search could choose among a face's endings and add atoms; a real contact with fewer to draw on could have another barrier", "in its cell the two crystals have mixed, so the interface isn't abrupt: the barrier there is that of the mixed layer found, and not of the contact's own crystal and face, and the interface energy includes the heat of that reaction, as far as this thin cell and short search let it go", "the search could add or remove atoms at the chemical potentials given, as if from a reservoir, and the interface energy includes what that gained; had the two crystals been their only source, with pure elements left over, the same cells would give −1.48 J/m², or less if those elements reacted in turn"]}, "run_times": ["structure search with the learned potential PET-MAD (96 atoms): 411 s on 16 vCPUs (AMD EPYC).", "r²SCAN relaxation in our DFT code (96 atoms): 268 s on 16 vCPUs (Intel Xeon).", "r²SCAN single point in our DFT code (96 atoms): 830 s on 16 vCPUs (Intel Xeon)."]}